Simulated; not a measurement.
{"formula": "Cr2TaO6", "space_group": "P-31m", "property": "Bader charges", "method": {"name": "r²SCAN+U (U = 1 eV on Cr), with Bader's analysis of the density", "program": "our DFT code", "known_error": "In our tests on over 100 crystals, our DFT code's and VASP's mean charges of an element differed by 0.01 e in the median, and by about 0.3 e at most, in perchlorates, where our DFT code's match a calculation with all the electrons."}, "notes": ["A Bader charge is not an oxidation state: in a salt it's usually smaller, and in an alloy it also counts how the atoms share the space.", "Our own script averages the atoms' charges, and gives any maximum of the density on a bond between two like atoms of a non-metal or metalloid to those atoms.", "Electrons between the atoms, as in an electride, count as an atom's unless the density has a maximum there.", "The values leave out spin–orbit coupling.", "The remaining notes are on the crystal's structure and ground state.", "r²SCAN+U can choose the wrong magnetic order, or give one to a crystal that really has none."], "caution": "The crystal's structure or ground state is in some doubt; see the notes after the results.", "values": {"mean_charges_e": {"Cr": 1.99, "Ta": 3.07, "O": -1.17}, "mean_basin_volumes_Å3": {"Cr": 7.0, "Ta": 9.1, "O": 11.3}}, "structure": {"cell": {"a": 4.885, "c": 4.405}, "sites": [["Cr", "2c", "1/3", "2/3", 0], ["Ta", "1b", 0, 0, 0.5], ["O", "6k", 0.3352, 0, 0.2412]], "relaxed_in": "r²SCAN+U (U = 1 eV on Cr)", "starting_structure": "a calculated one from the Alexandria database"}, "ground_state": {"method": "r²SCAN+U", "program": "our DFT code", "energy_above_hull_meV_per_atom": 50, "magnetic_order": "ferromagnetic"}, "notes_on_the_results": {"notes": ["The remaining notes are on the crystal's structure and ground state.", "The crystal comes out as a metal with its U, which suits insulators: a U favours moments, and an order of charges or orbitals that would open a gap can be missed."]}, "run_times": {"this_property": ["Our DFT code, r²SCAN+U single point with Bader charges (9 atoms, 1,584 k-points, spin-polarised): 23 s on 16 vCPUs (Intel Xeon)."]}}